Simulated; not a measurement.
{"formula": "C9H11AlN2", "space_group": "C2/m", "property": "relaxed structure and formation energy", "method": {"name": "r²SCAN+rVV10", "program": "dft", "known_error": "On molecular and organic crystals with hydrogen in our tests, none with a Hubbard U, it put 14 formation energies 0.1 eV per atom below their measured enthalpies, and made volumes 5% too small, on average. Its competing phases and elements may have used any of our builds. Put on one zero, their energies agreed within 0.13 meV per atom in nine of ten, but about one magnetic run in fifty ended in another state."}, "notes": ["The hull is built from a list of measured and predicted phases of these elements, in the same method. Most of those were relaxed by a learned potential and then loosely by DFT, which in a few left the potential's cell as it was.", "The formation energy leaves out zero-point energy, which matters with so much hydrogen.", "The cohesive energy is relative to free atoms, and not to free molecules.", "An organic compound can lie far above the hull and still keep, since its bonds change only over high barriers.", "The groups are judged by their atoms' distances, and leave out bonds to metals.", "A label such as N1 counts that element's sites, in the structure's order.", "Our list of phases has no other structure of this formula, so none was compared.", "In a crystal of molecules, the gap in r²SCAN+rVV10 was typically 35 to 45% narrower than by G₀W₀ in our tests."], "structure": {"cell": {"a": 15.699, "b": 7.199, "c": 8.384, "beta": 111}, "sites": [["N", "4i", 0.0648, 0, 0.3849], ["N", "4i", 0.1131, 0, 0.5567], ["H", "4i", 0.0962, 0, 0.1615], ["H", "4i", 0.2754, 0, 0.854], ["H", "4i", 0.3049, 0, 0.2766], ["H", "4i", 0.4258, 0, 0.8249], ["H", "4i", 0.4415, 0, 0.5435], ["H", "8j", 0.0648, 0.2484, 0.9616], ["H", "8j", 0.074, 0.353, 0.7798], ["H", "8j", 0.1702, 0.2502, 0.9332], ["Al", "4i", 0.0659, 0, 0.738], ["C", "4i", 0.1219, 0, 0.2995], ["C", "4i", 0.2033, 0, 0.5779], ["C", "4i", 0.212, 0, 0.4153], ["C", "4i", 0.2806, 0, 0.7285], ["C", "4i", 0.2983, 0, 0.4009], ["C", "4i", 0.3646, 0, 0.7112], ["C", "4i", 0.3736, 0, 0.5494], ["C", "8j", 0.0966, 0.2338, 0.8654]], "relaxed_in": "r²SCAN+rVV10", "before_relaxation": {"source": "a measured one from the Crystallography Open Database", "space_group": "C2/m", "cell": {"a": 15.82, "b": 7.291, "c": 8.54, "beta": 111.81}, "sites": [["N", "4i", 0.064, 0, 0.3879], ["N", "4i", 0.1123, 0, 0.5578], ["H", "4i", 0.1048, 0, 0.1901], ["H", "4i", 0.2748, 0, 0.8341], ["H", "4i", 0.3035, 0, 0.3069], ["H", "4i", 0.4152, 0, 0.8115], ["H", "4i", 0.4289, 0, 0.5508], ["H", "8j", 0.0671, 0.2317, 0.9411], ["H", "8j", 0.0778, 0.3298, 0.7862], ["H", "8j", 0.1619, 0.2335, 0.9218], ["Al", "4i", 0.0662, 0, 0.7345], ["C", "4i", 0.1218, 0, 0.3067], ["C", "4i", 0.2024, 0, 0.5797], ["C", "4i", 0.2105, 0, 0.4217], ["C", "4i", 0.2798, 0, 0.729], ["C", "4i", 0.2973, 0, 0.411], ["C", "4i", 0.3628, 0, 0.7143], ["C", "4i", 0.3712, 0, 0.5558], ["C", "8j", 0.0972, 0.2275, 0.862]]}}, "values": {"formation_energy_eV_per_atom": -0.1, "energy_above_hull_meV_per_atom": 221, "cohesive_energy_eV_per_atom": 4.81, "band_gap_eV": 3.08, "gap_is_direct": false, "least_direct_gap_eV": 3.17, "density_g_per_cm3": 1.31, "volume_Å3_per_atom": 9.62, "magnetic_order": "none", "covalent_groups_of_non_metals_per_formula_unit": {"C7H5N2": 1, "CH3": 2}, "dimensions_of_bonding": 0, "is_polar": false, "nearest_neighbours_Å": {"H–C": 1.08, "N–C": 1.33, "C–C": 1.38, "N–Al": 1.91}, "neighbours": {"N1 and N2": "1 C at 1.33 to 1.36 Å, 1 N at 1.37 Å (C–N–N 107 to 110°) and 1 Al at 1.91 to 1.94 Å", "H1, H2, H3, H4, H5, H6, H7 and H8": "1 C at 1.08 to 1.10 Å", "Al": "2 N at 1.91 and 1.94 Å and 2 C at 1.96 Å [AlN₂C₂ tetrahedron, angles 102 to 118°]", "C1": "1 H at 1.08 Å, 1 N at 1.33 Å and 1 C at 1.40 Å (N–C–C 110°)", "C2": "1 N at 1.36 Å and 2 C at 1.40 and 1.42 Å", "C3": "3 C (2 at 1.40 and 1 at 1.42 Å)", "C4, C5, C6 and C7": "1 H at 1.08 Å and 2 C at 1.38 to 1.41 Å (C–C–C 117 to 122°)", "C8": "3 H (2 at 1.09 and 1 at 1.10 Å) and 1 Al at 1.96 Å"}, "shortest_distances_of_other_pairs_Å": {"Al–Al": 3.78}, "lowest_mixture_of_other_formulas": [{"formula": "CH4", "space_group": "I-43m", "share_of_atoms": 0.435, "formation_energy_eV_per_atom": -0.258, "structure_is_from": "the Materials Project"}, {"formula": "C", "share_of_atoms": 0.304}, {"formula": "NH3", "space_group": "P2_13", "share_of_atoms": 0.174, "formation_energy_eV_per_atom": -0.365, "structure_is_from": "the Materials Project"}, {"formula": "AlN", "space_group": "P6_3mc", "share_of_atoms": 0.087, "formation_energy_eV_per_atom": -1.678, "structure_is_from": "the Materials Project"}], "energy_above_that_mixture_meV_per_atom": 221}, "measured": ["Measured at 100 K: a = 15.820 Å, b = 7.291 Å, c = 8.540 Å and β = 111.81° (Cortes-Llamas et al., Organometallics, 2006; COD 4074625). The relaxed volume is 3.3% smaller. In the measured cell, the relaxed fractional coordinates put every atom but H within 0.10 Å of its measured place, and every H within 0.27 Å. A measured place of H is often rough, above all where it was found with X-rays, which hardly see H and put it too near the atom that it is bonded to.", "Measured: volume 9.94 Å³/atom (100 K, diffraction)."], "notes_on_the_results": {"notes": ["DFT reaches this structure both by itself and after a learned potential has taken the relaxation's first steps. No distortion of lower symmetry was looked for, except any that an order of spins or orbitals brings, so the crystal may be unstable against one.", "The strongest bonds, judged by their lengths, form separate Al₂C₁₈N₄H₂₂ groups, and the shortest contact between those is H–H at 2.12 Å. Between atoms other than H it is C–C at 3.60 Å.", "The formation energy is relative to N₂ molecules, H₂ molecules, fcc Al and graphite.", "No moments survive from a start with parallel spins.", "The band gap is indirect, from the zone-boundary point k = (1, 0, −0.5) to the zone-boundary point k = (0, 0, 0.5). The least direct gap lies at the zone-boundary point k = (1, 0, −0.5). Here k is in the reciprocal axes of the conventional cell."]}, "run_times": {"relaxation_and_ground_state": ["The learned potential PET-MAD, first guess at the structure, which DFT may not use (46 atoms): 22 s on 4 vCPUs (Intel Xeon).", "r²SCAN+rVV10 single point, 2 runs (46 atoms, spin-polarised): 8 s (30 k-points) and 11 s (3×3×3 k-mesh) on 16 vCPUs (AMD EPYC).", "r²SCAN+rVV10 relaxation, 4 runs (46 atoms): from 11 s (16 k-points, 5 steps) to 16 s (16 k-points, 10 steps) on 16 vCPUs (AMD EPYC), summing to 53 s.", "r²SCAN+rVV10 single point with band energies, 3 runs (46 atoms, 30 k-points): from 10 s (bands at 33 k-points) to 13 s (bands at 64 k-points) on 16 vCPUs (AMD EPYC), summing to 33 s.", "Together these used 29 vCPU-minutes."]}}